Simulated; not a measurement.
{"formula": "Mg6GaAl", "space_group": "Amm2", "property": "orbital make-up of the electronic states", "method": {"name": "r²SCAN, with Löwdin's projections of the states", "program": "our DFT code", "known_error": "In our tests on 61 crystals, our DFT code and VASP agreed within 0.05 eV on a centre and 1 point on a share nine times in ten, but another choice of orbitals often changes a share by 10 to 60% of itself, and typically moves a centre by 0.1 eV, or by 0.3 for an early metal's d and 0.7 for a metal's p."}, "notes": ["Our DFT code projects the states on free atoms' orbitals, made orthogonal by Löwdin's method, and our own script averages over energy, so counts and shares are approximate.", "A shell's centre is the mean energy of the middle 80% of its filled states, over all its element's atoms, and its marks are the means around their 10% and 90% points. Its count includes its share of the bonds, so a formally empty shell has one too.", "Energies are from the Fermi level, and states are counted down to −17 eV. A shell may have gaps between its marks, so its centre is a mean and needn't be a level. Weight in a distant band can pull a mark far out, and the centre too.", "Densities of states are of both spins, and are converged to about 5%, except beside narrow peaks and in dips. Those at the Fermi level are averaged over about 0.1 eV, so beside a steep edge they take in its tail."], "caution": "Some of these results are doubtful; see the notes after them.", "structure": {"cell": {"a": 5.052, "b": 6.123, "c": 10.651}, "sites": [["Mg", "2a", 0, 0, 0], ["Mg", "2b", 0.5, 0, 0.1684], ["Mg", "4d", 0, 0.2462, 0.7471], ["Mg", "4e", 0.5, 0.2455, 0.4214], ["Ga", "2a", 0, 0, 0.4993], ["Al", "2b", 0.5, 0, 0.6704]], "relaxed_in": "r²SCAN", "starting_structure": "a calculated one from the Alexandria database"}, "values": {"filled_shells": {"Ga 4s": {"electrons_per_atom": 1.7, "centre_eV": -5.92, "lower_mark_eV": -8.3, "upper_mark_eV": -1.6}, "Ga 4p": {"electrons_per_atom": 3.2, "centre_eV": -2.89, "lower_mark_eV": -5.8, "upper_mark_eV": -0.6}, "Al 3p": {"electrons_per_atom": 3.1, "centre_eV": -2.9, "lower_mark_eV": -6.0, "upper_mark_eV": -0.7}}, "states_at_the_fermi_level_per_eV_per_atom": 0.41, "mean_states_per_eV_per_atom_in_ranges_from_the_fermi_level": {"−1.5 to 0 eV": 0.35, "−0.3 to 0 eV": 0.35, "0 to 0.3 eV": 0.43, "0 to 1.5 eV": 0.41}, "shares_at_the_fermi_level_percent": {"Ga 4p": 17, "Al 3p": 16, "Ga 4s": 3, "the rest": 63}, "states_at_the_fermi_level_per_eV_per_atom_of_its_element": {"Ga 4s": 0.1, "Ga 4p": 0.57, "Al 3p": 0.53}}, "ground_state": {"method": "r²SCAN", "program": "our DFT code", "energy_above_hull_meV_per_atom": 66, "magnetic_order": "none"}, "notes_on_the_results": {"notes": ["Within 1.5 eV of the Fermi level the density of states, per eV and atom and averaged over about 0.1 eV, is highest (0.44) at +0.85 eV. Within 1.5 eV of the Fermi level it is lowest (0.30) at −0.40 eV.", "The rest of the states lies in shells that aren't named, such as most elements' outer s, or in no orbital, as between the atoms. At the Fermi level it is so large that the named shells are a poor description. Most metals' empty p shells aren't projected on, so their neighbours' counts and shares take in part of that weight.", "The remaining notes are on the crystal's structure and ground state.", "Another structure of this formula, one from Alexandria in space group P4/mmm, lies 33 meV per atom below the crystal."]}, "run_times": {"this_property": ["Our DFT code, r²SCAN single point with density of states (8 atoms, 7×7×7 k-mesh, 13×13×13 k-mesh for the density of states): 39 s on 16 vCPUs (Intel Xeon)."]}}